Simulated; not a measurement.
{"step": "Si3H8* → SiH3SiH2SiH2* + H*", "covered_by": "Cl*, 10 in the cell, or 8.1 a nm²", "face": "tetragonal MoSi₂(112)", "about": "Part of a network of reactions for the thermal atomic layer deposition of MoSi2 on itself. The slab was cut from the crystal at rev-vdW-DF2's lattice (a = 3.215, c = 7.867 Å), and is 8.3 Å thick, with its lowest 57% of atoms held and Si outermost. In rev-vdW-DF2 it had the lowest surface energy of 19 endings of 9 low-index faces that aren't polar, each in its smallest cell, at chemical potentials midway between those of the film's equilibria with its two neighbouring solids. In rev-vdW-DF2's tests of this slab with Cl, CO and an adatom, a finer k-mesh than the energies' moved an energy of adsorption by up to 0.02 eV (1.8%), a wider cell (where the site was the same) by 0.03 eV (2.3%), and more held layers by 0.09 eV (7.4%), where the percentages are of those energies' mean size. Its outer atoms shift off their symmetric places, in patterns that lie within 0.02 eV a cell of one another. The film is taken to be this form of the crystal, though it may grow in another, or be amorphous.", "method": "Plane-wave PAW DFT in our DFT code. rev-vdW-DF2 made the structures and vibrations, from starts that learned potentials proposed, and r²SCAN+rVV10, optB88-vdW and RPBE are single points on those structures. optB88-vdW is close kin to rev-vdW-DF2, so their agreement shows little. RPBE has no dispersion, so it binds large fragments too weakly, to the slab and to each other. A star marks what is adsorbed. Energies are electronic, with no zero-point energy unless they say so. PET-MAD ran with D3 dispersion. The slab is Mo24Si60, with its lowest 48 atoms held, in a cell of 1.24 nm² by 27.5 Å, with a dipole correction. Its k-mesh is 2×2 shifted for structures and 3×3 for energies, which are extrapolated from a Gaussian smearing of 0.2 eV. Each energy had a search for lower electronic states. rev-vdW-DF2's also tested for a magnet, and the other methods have spin only where it found one. In a bond or a structure the slab's atoms are marked (s) and the layer's (l), and z is from the slab's highest atom under the layer alone. Atoms count as bonded within 1.22 times the sum of their covalent radii plus 0.1 Å, and hollows of different stacking aren't told apart. Wavenumbers are with the slab held still, so by the reduced mass the stretch of a bond to one of its atoms is too low, by up to about half where that atom is much the lighter. The layer is held still too, so the stretch of a heavy atom's bond to one of its light atoms can be several times too low. The layer's copies are spectators, and whatever the equation names is added to them. Every structure has that same count, which stay whole on the slab but are arranged anew, and its energy is taken against the layer alone, as its own search arranged it, which needn't be the lowest way. What is added can squeeze the spectators into the rest of a small cell, which can cost more than on a wide face at this coverage. Only a metal atom that is added, bare or in a complex, may bond to spectators, and not if one of its ligands is their like. Any other bond to one counts as another species, and so as another step. Whether such a layer would form, or last at a process's temperature, isn't tested here. Each reactant and product is at its lowest found, in a cell of its own with the whole layer. But Si3H8* was sought by landing the free molecule, so a lower form may lie behind a barrier. A path may pass through such a form, and the values still count from the given one.", "the_layer_alone_in_rev-vdW-DF2": {"copies_by_their_bonds": {"Cl to 1 Si": 7, "Cl to 1 Mo and 1 Si": 3}, "it_rebuilds_the_face": "It moves atoms of the slab by up to about 1.3 Å."}, "search": "The learned potential PET-MAD began 18 scans and 40 guesses with the bonds half made, tried tops in 112 further arrangements of the spectators, and refined the lowest. DFT tried 3 of its lowest paths, and a lower one may exist. Moves between sites, of the spectators too, are taken to be faster than the step.", "known_errors": ["Against 15 barriers of small molecules on Ru, Rh, Ir and NiAl, derived from measurements (three are those of functionals that match molecular beams, one of them RPBE), the mean absolute error was 0.41 eV (46% of the mean size) in rev-vdW-DF2, 0.50 (55%) in r²SCAN+rVV10, 0.35 (39%) in optB88-vdW and 0.16 (18%) in RPBE. On average rev-vdW-DF2 put the 7 from the gas 0.56 eV (77%) too low, the 5 splittings on the surface 0.29 eV (31%) too low and the 3 recombinations 0.28 eV (22%) too high. In rev-vdW-DF2, 29 differences between them of over 0.2 eV (0.87 on average) were 58% off, and 86% had the right sign. So rev-vdW-DF2 missed our pass mark (0.2 eV and 25%, with differences under 50% off and 85% right in sign). RPBE met it. Trends between faces are barely tested. No measured case had a halogen, a precursor or a large ligand, or was on Mo or a silicide.", "That check is of clean faces. Among spectators only two values were checked, water's binding among O on Ru and CO's barrier to burning among O on Rh (with 0.44 of a layer, against the measured 0.5), and the mean absolute error was 0.18 eV (20% of the mean size) in rev-vdW-DF2, 0.33 (37%) in r²SCAN+rVV10, 0.18 (21%) in optB88-vdW and 0.27 (30%) in RPBE. These are too few for a pass.", "A lower arrangement may exist. A fragment that is no step's reactant has seldom had such a start.", "Of 161 random states and tops on covered faces, a search twice as long from another seed found one lower by over 0.1 eV for 29 (18%), by 1.12 eV at most, and only a higher one for 25. It found one for 1 of the 2 that had none.", "In 14 random cases with no spin in the narrower cells, VASP's r²SCAN+rVV10 gave the saddles' heights over their two ends within 0.008 eV of this program's on average (1.0% of their mean size), and 0.04 eV at worst."], "outcome": "The top is a saddle that was converged on DFT's forces, with a negative curvature along its mode. DFT relaxations from its two sides gave the structures before and after it. Those could stop at 0.05 eV/Å, so either may be a shelf and no true minimum.", "top_above_the_reactants_eV": {"covered": {"rev-vdW-DF2": 1.6, "r²SCAN+rVV10": 1.59, "optB88-vdW": 1.78, "RPBE": 2.07, "range": "0.48 eV, 27% of their mean size (0.19 eV without RPBE)"}, "clean": {"rev-vdW-DF2": 0.3, "r²SCAN+rVV10": 0.32, "optB88-vdW": 0.39, "RPBE": 0.46}}, "top_above_the_free_molecule_eV": {"covered": {"rev-vdW-DF2": 1.11, "r²SCAN+rVV10": 1.1, "optB88-vdW": 1.11, "RPBE": 2.55, "range": "1.45 eV, 99% of their mean size (0.01 eV without RPBE)", "signs": "agree"}, "clean": {"rev-vdW-DF2": -0.24, "r²SCAN+rVV10": -0.21, "optB88-vdW": -0.25, "RPBE": 0.74}}, "top_above_the_products_eV": {"covered": {"r²SCAN+rVV10": 1.29, "optB88-vdW": 1.24, "RPBE": 1.11}, "clean": {"rev-vdW-DF2": 1.46, "r²SCAN+rVV10": 1.65, "optB88-vdW": 1.53, "RPBE": 1.6}}, "reaction_energy_eV": {"covered": {"r²SCAN+rVV10": 0.3, "optB88-vdW": 0.54, "RPBE": 0.96, "signs": "agree"}, "clean": {"rev-vdW-DF2": -1.16, "r²SCAN+rVV10": -1.33, "optB88-vdW": -1.14, "RPBE": -1.14}}, "rise_of_the_top_from_the_clean_face_eV": {"rev-vdW-DF2": 1.35, "r²SCAN+rVV10": 1.3, "optB88-vdW": 1.36, "RPBE": 1.81, "range": "0.51 eV, 35% of their mean size (0.06 eV without RPBE)", "signs": "agree"}, "rates": {"about": "By transition-state theory, at kT/h over the highest in free energy of the top and the two sides, with no tunnelling, diffusion or count of equivalent paths. Where two fragments meet, a constant is per site, and is to be multiplied by both coverages. The adsorbate's atoms vibrate harmonically on a rigid slab, with imaginary modes and those under 50 cm⁻¹ raised to that, which understates the entropy of what is loosely bound. They leave out the layer's own vibrations and the entropy of its arrangements.", "°C": [200, 300, 400], "forward": {"rev-vdW-DF2_zero_point_change_to_the_top_eV": -0.08, "rev-vdW-DF2_prefactor_over_the_top_at_300_°C_per_s": "1.5e+12", "log10_rate_constant_per_s": {"rev-vdW-DF2": [-4.0, -1.2, 0.8], "r²SCAN+rVV10": [-3.9, -1.1, 0.9], "optB88-vdW": [-5.9, -2.7, -0.5], "RPBE": [-9.1, -5.3, -2.7], "range": [5.2, 4.2, 3.6], "range_without_RPBE": [2.0, 1.6, 1.4]}}, "backward": {"rev-vdW-DF2_zero_point_change_to_the_top_eV": -0.07, "rev-vdW-DF2_prefactor_over_the_top_at_300_°C_per_s": "1.4e+13", "log10_rate_constant_per_s": {"rev-vdW-DF2": [0.8, 3.0, 4.6], "r²SCAN+rVV10": [0.1, 2.4, 4.1], "optB88-vdW": [0.6, 2.9, 4.5], "RPBE": [2.0, 4.0, 5.4], "range": [1.9, 1.6, 1.3], "range_without_RPBE": [0.7, 0.6, 0.5]}}, "from_the_gas": {"about": "Of an ideal gas that is trapped at every collision, and then either leaves or takes this step, on 15 sites a nm². It assumes a free way to where the path begins, which may be a ready hole in the layer, so the real chance may be orders of magnitude lower.", "collisions_per_site_and_s_at_10_Pa": [8400.0, 7600.0, 7000.0], "log10_chance_per_collision_if_the_way_in_is_free": {"rev-vdW-DF2": [-16.6, -14.4, -12.8], "r²SCAN+rVV10": [-16.4, -14.3, -12.7], "optB88-vdW": [-16.5, -14.4, -12.8], "RPBE": [-31.9, -27.1, -23.7], "range": [15.5, 12.8, 11.0], "range_without_RPBE": [0.2, 0.1, 0.1]}}}, "in_rev-vdW-DF2": {"apart": {"Si3H8*": "it lies clear of the slab", "H*": "H to 1 Mo and 1 Si", "SiH3SiH2SiH2*": "Si to 1 Si"}, "along_the_path": {"before": {"eV_against_the_top_on_the_structures_mesh": -0.61, "parting_Si1–H3_Å": 1.58, "bonded": "H to 1 Si"}, "top": {"eV_against_the_top_on_the_structures_mesh": 0.0, "parting_Si1–H3_Å": 1.86, "bonded": "Si to 1 Si; H to 1 Si"}, "after": {"eV_against_the_top_on_the_structures_mesh": -0.79, "parting_Si1–H3_Å": 3.03, "bonded": "Si to 1 Si; H to 2 Si"}}, "at_the_top": {"bonds_to_the_slab_Å": {"Si1–Si(s)": [2.54], "H3–Si(s)": [1.67]}, "own_bonds_Å": {"Si1–H2": 1.49, "Si1–H3": 1.86, "Si1–H4": 1.49, "Si1–Si5": 2.36, "Si5–H6": 1.5, "Si5–H7": 1.49, "Si5–Si8": 2.35, "Si8–H9": 1.49, "Si8–H10": 1.49, "Si8–H11": 1.49}, "bader_charge_e": -0.05, "bader_charges_e": {"Si1": 1.46, "Si5": 1.33, "Si8": 2.04}, "work_function_eV": {"the_layer_alone": 5.7, "with_it": 5.12}, "wavenumbers_cm-1": "722i 42 45 80 96 102 109 153 228 345 379 422 444 486 495 578 613 622 659 703 845 878 896 912 918 1345 2122 2137 2152 2161 2178 2184 2188", "to_the_nearest_spectators_Å": ["H2–Cl(l) 2.70", "H7–Cl(l) 2.73", "Si1–Cl(l) 3.27"], "structure_Å": "Si1 0.00 0.00 1.84; H2 -1.48 0.20 1.79; H3 0.90 -0.86 0.46; H4 0.67 1.20 2.39; Si5 0.40 -1.99 3.05; H6 -0.89 -2.24 3.77; H7 0.60 -3.09 2.06; Si8 2.18 -1.79 4.57; H9 3.31 -1.01 3.99; H10 1.67 -1.09 5.79; H11 2.66 -3.15 4.96; Si(s) 0.22 0.15 -0.69; Cl(l) -3.48 2.00 1.97; Cl(l) 0.72 -5.14 0.27; Cl(l) 3.20 0.30 1.26"}}, "notes": ["The two faces' tops are bound in unlike ways, so their difference includes a change of path.", "In RPBE the reactant lies above the free molecule at this structure, so barriers and rates from that state mean little there."], "notes_on_the_results": {"doubts": ["Si3H8*, with the layer, moves an atom of the slab by about 1.36 Å, so it doesn't simply lie on the face as that was cut.", "H*, with the layer, moves an atom of the slab by about 1.33 Å, so it doesn't simply lie on the face as that was cut.", "SiH3SiH2SiH2*, with the layer, moves an atom of the slab by about 1.34 Å, so it doesn't simply lie on the face as that was cut.", "The top, with the layer, moves an atom of the slab by about 1.33 Å, so it doesn't simply lie on the face as that was cut."]}, "run_times": ["a search for a fragment's layers with the learned potential PET-MAD (102 atoms): 1,778 s on 16 vCPUs (AMD EPYC).", "anneals by molecular dynamics, and relaxations with a learned potential, and not DFT (94 atoms): 93 s on one shared H100.", "relaxations with a learned potential, and not DFT (94 atoms): 1 s on one shared H100.", "rev-vdW-DF2 relaxation of a slab in our DFT code, 5 runs (94 atoms): 45 to 110 s each on 16 vCPUs (AMD EPYC, Intel Xeon).", "rev-vdW-DF2 single point on a slab in our DFT code, with a search for lower electronic states, 4 runs (94 to 105 atoms): 84 to 444 s each on 16 vCPUs (AMD EPYC, Intel Xeon).", "a search for a fragment's poses with the learned potential PET-MAD (95 atoms): 628 s on 16 vCPUs (AMD EPYC).", "a search for a step's saddles with the learned potential PET-MAD, 2 runs (95 to 105 atoms): 1,623 to 3,646 s each on 16 vCPUs (AMD EPYC).", "a search for a fragment's poses among spectators with the learned potential PET-MAD (105 atoms): 657 s on 16 vCPUs (AMD EPYC).", "rev-vdW-DF2 search for a saddle and its ends in our DFT code, with the learned potential PET-MAD choosing the steps (105 atoms): 1,395 s on 16 vCPUs (Intel Xeon).", "r²SCAN+rVV10 single point on a slab in our DFT code, with a search for lower electronic states, 2 runs (94 to 105 atoms): 184 to 399 s each on 16 vCPUs (Intel Xeon).", "optB88-vdW single point on a slab in our DFT code, with a search for lower electronic states, 2 runs (94 to 105 atoms): 60 to 106 s each on 16 vCPUs (Intel Xeon).", "RPBE single point on a slab in our DFT code, with a search for lower electronic states, 2 runs (94 to 105 atoms): 33 to 41 s each on 16 vCPUs (AMD EPYC).", "rev-vdW-DF2 force constants of an adsorbate by finite differences in our DFT code, 2 runs (105 atoms): 615 to 1,306 s each on 16 vCPUs (Intel Xeon)."]}